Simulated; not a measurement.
{"formula": "La2Mg4RhIr", "space_group": "Amm2", "property": "Bader charges", "method": {"name": "r²SCAN, with Bader's analysis of the density", "program": "our DFT code", "known_error": "In our tests on over 100 crystals, our DFT code's and VASP's mean charges of an element differed by 0.01 e in the median, and by about 0.3 e at most, in perchlorates, where our DFT code's match a calculation with all the electrons."}, "notes": ["Sites are numbered by element in the order of the structure's list, and are given only where an element's atoms differ by 0.05 e or more.", "A Bader charge is not an oxidation state: in a salt it's usually smaller, and in an alloy it also counts how the atoms share the space.", "Our own script averages the atoms' charges, and gives any maximum of the density on a bond between two like atoms of a non-metal or metalloid to those atoms.", "Electrons between the atoms, as in an electride, count as an atom's unless the density has a maximum there.", "The values leave out spin–orbit coupling."], "structure": {"cell": {"a": 8.328, "b": 4.288, "c": 10.283}, "sites": [["La", "2a", 0, 0, 0], ["La", "2b", 0.5, 0, 0.1169], ["Mg", "4c", 0.1947, 0, 0.7148], ["Mg", "4c", 0.3063, 0, 0.3966], ["Rh", "2a", 0, 0, 0.2681], ["Ir", "2b", 0.5, 0, 0.8313]], "relaxed_in": "r²SCAN", "starting_structure": "a calculated one from the Open Quantum Materials Database"}, "values": {"mean_charges_e": {"La": 1.19, "Mg": 1.06, "Rh": -3.16, "Ir": -3.47}, "charges_of_unlike_sites_e": {"La1": 1.15, "La2": 1.23, "Mg1": 1.1, "Mg2": 1.03}, "mean_basin_volumes_Å3": {"La": 25.8, "Mg": 11.7, "Rh": 41.3, "Ir": 43.9}}, "ground_state": {"method": "r²SCAN", "program": "our DFT code", "energy_above_hull_meV_per_atom": 5, "magnetic_order": "none"}, "run_times": {"this_property": ["Our DFT code, r²SCAN single point with Bader charges (8 atoms, 480 k-points): 41 s on 4 vCPUs (AMD EPYC)."]}}